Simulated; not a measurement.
{"material": "ErSi on diamond(111)", "family": "contacts to diamond", "design": {"semiconductor": "diamond", "face": "(111)", "contact": "ErSi", "termination": null}, "name": "ErSi on diamond(111)", "semiconductor": "diamond", "semiconductor_face": "(111)", "contact": "ErSi", "contact_structure": "CrB type", "contact_space_group": "Cmcm", "spin": "none, so any magnetic order is left out", "terminating_element": null, "segregated_element": null, "method": "Periodic cells of alternating semiconductor and contact, each with two interfaces and its own orientation of the contact, which takes the strain. The learned potential PET-MAD chose each cell's endings and arrangement. Our DFT code then relaxed all but the semiconductor's middle in r²SCAN (PAW, 480 eV). A barrier joins r²SCAN's Fermi level to the bulk's HSE06 band edges through the electrostatic potential in that middle, with spin–orbit coupling in the valence edge. It and the interface energy are means of the cell's two interfaces. The interface energy is against the bulk semiconductor and the strained contact, whose strain energy is the learned potential's, at the chemical potentials given, which are in the middle of any range that is left free, and against the pure element for any added atoms. That with no reservoir has each cell at the potentials that favour it least, of those that the two crystals allow. A relaxation has settled once its forces are under 0.12 eV/Å and the next step promises under 0.03 eV, or once they are under 0.35 eV/Å and two steps have gained under 0.03 eV.", "check_against_measurements": {"summary": "This method failed its comparison with measurements on such contacts. Against published hole barriers of 38 contacts on bare or terminated diamond, it was 0.62 eV off (root mean square), and 0.31 eV too high on average. The difference between two contacts or terminations was 0.66 eV off, which ties with the 0.67 eV of predicting none. Compounds and interface energies are unchecked. That comparison came before terminated faces were made to keep their order, and a rerun of most of those cases was no better. The calculated gap is 5.30 eV, against a measured 5.47 (as quoted by Baumann and Nemanich, Journal of Applied Physics 83, 2072, 1998). So these values are this method's, and aren't known to be a real contact's.", "properties": {}}, "known_limit": "Where our DFT code holds a lanthanide's 4f shell in the core, it uses pslibrary's PAW files with an added f projector. That projector was set by agreement with VASP, so a repeat in VASP isn't wholly independent.", "notes": ["the 4f electrons of Er are held in the core, as for a trivalent atom", "every interface is clean and at 0 K; the search lets the outer 3 to 4 Å of each crystal mix, which for a reactive metal can take up most or all of the contact, as that may be only 11 Å thick", "the search is short and can miss the lowest arrangement, and the barriers have no image lowering or band bending", "the k-mesh is shifted to leave out the zone's centre, so states at a band's very edge aren't sampled; a negative barrier means that the Fermi level lies in the band, and its size is rough", "VASP supplied the band edges' small steps from the k-mesh to the true extrema, and the spin–orbit shift", "the learned potential was given Y in place of Er"], "electron_barrier_eV": 4.08, "hole_barrier_eV": 1.21, "hse06_band_gap_eV": 5.3, "interface_energy_J_per_m2": 2.95, "interface_energy_with_no_reservoir_J_per_m2": 3.65, "values_are": "means over the cells", "cells_without_a_result": 0, "barrier_standard_error_eV": 0.12, "barrier_standard_error_is": "from these cells' scatter", "chemical_potentials_against_the_elements_eV": {"C": 0.0, "Er": -0.9, "Si": -0.9}, "cells": [{"contact_face": "(010)", "contact_strains_percent": [3.4, -0.5], "area_angstrom2": 32.9, "formula": "C114Er12Si8", "electron_barrier_eV": 4.2, "hole_barrier_eV": 1.09, "interface_energy_J_per_m2": 2.91, "rough_electron_barriers_at_the_semiconductors_upper_and_lower_faces_from_the_field_in_its_middle_eV": [4.31, 4.1], "k_mesh": [6, 4, 1], "largest_force_eV_per_angstrom": 0.218, "relaxation_settled": true, "thickest_mixed_layer_angstrom": 0.0, "contact_atoms": 20, "contact_atoms_over_3.6_angstrom_from_the_semiconductors": 13, "structure_from_the_learned_potential": {"lattice_angstrom": [[0.0, 4.361, 0.0], [-7.553, 0.0, 0.0], [1.807, 2.143, 33.709]], "species": ["Si", "Si", "Er", "Er", "Er", "Er", "C", "C", "C", "C", "C", "C", "C", "C", "C", "C", "C", "C", "C", "C", "C", "C", "C", "C", "C", "C", "C", "C", "C", "C", "C", "C", "C", "C", "C", "C", "C", "C", "C", "C", "C", "C", "C", "C", "C", "C", "C", "C", "C", "C", "C", "C", "C", "C", "C", "C", "C", "C", "C", "C", "C", "C", "C", "C", "C", "C", "C", "C", "C", "C", "C", "C", "C", "C", "C", "C", "C", "C", "C", "C", "C", "C", "C", "C", "C", "C", "C", "C", "C", "C", "C", "C", "C", "C", "C", "C", "C", "C", "C", "C", "C", "C", "C", "C", "C", "C", "C", "C", "C", "C", "C", "C", "C", "C", "C", "C", "C", "C", "C", "C", "Er", "Er", "Er", "Er", "Si", "Si", "Si", "Si", "Er", "Er", "Er", "Er", "Si", "Si"], "cartesian_positions_angstrom": [[-4.943, 1.884, -13.495], [-1.194, 1.846, -13.484], [-6.842, 4.042, -12.865], [-3.068, 4.035, -12.498], [-5.068, 1.894, -10.445], [-1.072, 1.808, -10.377], [-3.514, 0.208, -10.066], [-2.755, 3.412, -10.062], [-6.292, 0.743, -8.503], [-3.76, 0.669, -8.518], [-2.538, 2.956, -8.516], [0.001, 2.903, -8.487], [-1.234, 0.711, -8.413], [-5.021, 2.917, -8.404], [-6.294, 3.64, -8.035], [-2.495, 1.441, -8.024], [-5.04, 1.452, -7.996], [-7.537, 1.455, -7.994], [-1.239, 3.645, -7.994], [-3.796, 3.619, -7.92], [-6.296, 3.641, -6.416], [-2.521, 1.464, -6.424], [-1.258, 3.627, -6.413], [-5.025, 1.444, -6.414], [-7.547, 1.454, -6.404], [-3.77, 3.641, -6.394], [-2.511, 0.004, -5.906], [-6.291, 2.182, -5.921], [-1.257, 2.183, -5.909], [0.002, 4.357, -5.91], [-3.772, 2.181, -5.905], [-5.038, 4.363, -5.903], [-2.51, 0.004, -4.36], [-3.773, 2.179, -4.36], [-5.038, 0.003, -4.362], [-1.258, 2.179, -4.358], [-6.292, 2.182, -4.371], [0.001, -0.002, -4.36], [-3.775, 0.725, -3.849], [-5.035, 2.909, -3.852], [-1.256, 0.726, -3.848], [-2.515, 2.909, -3.847], [-6.294, 0.729, -3.854], [-7.55, 2.906, -3.852], [-3.777, 0.727, -2.313], [-5.036, 2.907, -2.313], [-1.259, 0.727, -2.313], [-2.518, 2.907, -2.313], [-6.294, 0.727, -2.313], [-7.553, 2.907, -2.313], [-2.518, 1.454, -1.799], [-3.777, 3.634, -1.799], [0.0, 1.454, -1.799], [-1.259, 3.634, -1.799], [-5.036, 1.454, -1.799], [-6.294, 3.634, -1.799], [-2.518, 1.454, -0.257], [-3.777, 3.634, -0.257], [0.0, 1.454, -0.257], [-1.259, 3.634, -0.257], [-5.036, 1.454, -0.257], [-6.294, 3.634, -0.257], [-1.259, 2.18, 0.257], [-2.518, 4.361, 0.257], [-6.294, 2.18, 0.257], [0.0, 4.361, 0.257], [-3.777, 2.18, 0.257], [-5.036, 4.361, 0.257], [-1.259, 2.18, 1.799], [-2.518, 4.361, 1.799], [-6.294, 2.18, 1.799], [0.0, 4.361, 1.799], [-3.777, 2.18, 1.799], [-5.036, 4.361, 1.799], [0.0, 2.907, 2.313], [-1.259, 0.727, 2.313], [-5.036, 2.907, 2.313], [-6.294, 0.727, 2.313], [-2.518, 2.907, 2.313], [-3.777, 0.727, 2.313], [0.001, 2.913, 3.847], [-1.261, 0.731, 3.85], [-5.037, 2.911, 3.849], [-6.294, 0.731, 3.854], [-2.518, 2.914, 3.846], [-3.778, 0.728, 3.854], [-6.292, 3.634, 4.365], [-3.78, 3.631, 4.363], [-1.258, 3.635, 4.354], [-0.004, 1.463, 4.362], [-2.518, 1.465, 4.363], [-5.036, 1.459, 4.37], [-1.26, 3.638, 5.888], [-3.773, 3.634, 5.909], [-6.291, 3.64, 5.91], [-7.546, 1.466, 5.908], [-2.519, 1.464, 5.908], [-5.034, 1.451, 5.92], [-2.518, 4.366, 6.39], [-7.553, 0.004, 6.389], [-5.031, 0.006, 6.424], [-3.769, 2.171, 6.433], [-1.256, 2.204, 6.422], [-6.297, 2.177, 6.43], [-2.498, 0.024, 7.909], [-0.015, 0.028, 7.91], [-5.032, 4.339, 7.984], [-3.785, 2.185, 8.017], [-6.281, 2.186, 8.015], [-1.256, 2.206, 8.016], [-1.258, 0.733, 8.365], [-5.032, 2.915, 8.406], [-6.322, 0.687, 8.51], [-3.744, 0.684, 8.512], [-7.537, 2.978, 8.511], [-2.529, 2.977, 8.515], [-6.581, 0.244, 10.047], [-3.491, 0.242, 10.052], [-7.266, 3.418, 10.054], [-2.804, 3.416, 10.058], [-1.261, 1.668, 10.486], [-5.036, 1.998, 10.527], [-6.93, 4.003, 12.543], [-3.145, 4.005, 12.545], [-1.26, 1.798, 13.434], [-5.038, 1.856, 13.439], [-6.927, 1.829, 14.989], [-3.148, 1.829, 14.988], [-1.26, 4.002, 15.673], [-5.036, 4.012, 15.657], [-6.94, 1.823, 17.974], [-3.135, 1.827, 17.972], [-1.26, 4.006, 18.663], [-5.042, 4.006, 18.65]]}, "structure_relaxed_in_r2scan": {"lattice_angstrom": [[0.0, 4.361, 0.0], [-7.553, 0.0, 0.0], [1.833, 2.142, 33.382]], "species": ["Si", "Si", "Er", "Er", "Er", "Er", "C", "C", "C", "C", "C", "C", "C", "C", "C", "C", "C", "C", "C", "C", "C", "C", "C", "C", "C", "C", "C", "C", "C", "C", "C", "C", "C", "C", "C", "C", "C", "C", "C", "C", "C", "C", "C", "C", "C", "C", "C", "C", "C", "C", "C", "C", "C", "C", "C", "C", "C", "C", "C", "C", "C", "C", "C", "C", "C", "C", "C", "C", "C", "C", "C", "C", "C", "C", "C", "C", "C", "C", "C", "C", "C", "C", "C", "C", "C", "C", "C", "C", "C", "C", "C", "C", "C", "C", "C", "C", "C", "C", "C", "C", "C", "C", "C", "C", "C", "C", "C", "C", "C", "C", "C", "C", "C", "C", "C", "C", "C", "C", "C", "C", "Er", "Er", "Er", "Er", "Si", "Si", "Si", "Si", "Er", "Er", "Er", "Er", "Si", "Si"], "cartesian_positions_angstrom": [[-4.967, 1.884, -13.349], [-1.212, 1.834, -13.337], [-6.864, 4.035, -12.736], [-3.09, 4.038, -12.383], [-5.125, 1.894, -10.424], [-1.042, 1.756, -10.376], [-3.501, 0.228, -10.046], [-2.727, 3.436, -10.043], [-6.295, 0.729, -8.497], [-3.755, 0.668, -8.507], [-2.534, 2.956, -8.503], [0.009, 2.905, -8.488], [-1.245, 0.71, -8.407], [-5.014, 2.914, -8.411], [-6.291, 3.636, -8.049], [-2.506, 1.446, -8.016], [-5.037, 1.446, -8.0], [-7.538, 1.452, -8.009], [-1.242, 3.639, -7.986], [-3.786, 3.621, -7.916], [-6.299, 3.636, -6.429], [-2.527, 1.459, -6.432], [-1.259, 3.622, -6.419], [-5.03, 1.446, -6.421], [-7.553, 1.452, -6.417], [-3.771, 3.638, -6.4], [-2.512, 0.002, -5.91], [-6.296, 2.179, -5.928], [-1.26, 2.175, -5.916], [-0.002, 4.356, -5.922], [-3.775, 2.182, -5.909], [-5.04, 4.36, -5.913], [-2.512, 0.005, -4.367], [-3.777, 2.176, -4.367], [-5.04, 0.004, -4.368], [-1.263, 2.178, -4.367], [-6.29, 2.181, -4.37], [-0.001, -0.003, -4.369], [-3.776, 0.725, -3.853], [-5.034, 2.91, -3.857], [-1.256, 0.727, -3.853], [-2.52, 2.909, -3.856], [-6.299, 0.727, -3.856], [-7.553, 2.903, -3.86], [-3.777, 0.727, -2.313], [-5.036, 2.907, -2.313], [-1.259, 0.727, -2.313], [-2.518, 2.907, -2.313], [-6.294, 0.727, -2.313], [-7.553, 2.907, -2.313], [-2.518, 1.454, -1.799], [-3.777, 3.634, -1.799], [0.0, 1.454, -1.799], [-1.259, 3.634, -1.799], [-5.036, 1.454, -1.799], [-6.294, 3.634, -1.799], [-2.518, 1.454, -0.257], [-3.777, 3.634, -0.257], [0.0, 1.454, -0.257], [-1.259, 3.634, -0.257], [-5.036, 1.454, -0.257], [-6.294, 3.634, -0.257], [-1.259, 2.18, 0.257], [-2.518, 4.361, 0.257], [-6.294, 2.18, 0.257], [0.0, 4.361, 0.257], [-3.777, 2.18, 0.257], [-5.036, 4.361, 0.257], [-1.259, 2.18, 1.799], [-2.518, 4.361, 1.799], [-6.294, 2.18, 1.799], [0.0, 4.361, 1.799], [-3.777, 2.18, 1.799], [-5.036, 4.361, 1.799], [0.0, 2.907, 2.313], [-1.259, 0.727, 2.313], [-5.036, 2.907, 2.313], [-6.294, 0.727, 2.313], [-2.518, 2.907, 2.313], [-3.777, 0.727, 2.313], [0.005, 2.904, 3.852], [-1.26, 0.725, 3.853], [-5.039, 2.904, 3.853], [-6.295, 0.729, 3.859], [-2.52, 2.907, 3.853], [-3.774, 0.725, 3.859], [-6.291, 3.633, 4.37], [-3.783, 3.628, 4.368], [-1.257, 3.629, 4.358], [-0.004, 1.454, 4.372], [-2.514, 1.457, 4.369], [-5.034, 1.453, 4.373], [-1.26, 3.638, 5.893], [-3.777, 3.629, 5.913], [-6.293, 3.627, 5.914], [-7.557, 1.457, 5.915], [-2.518, 1.457, 5.913], [-5.034, 1.448, 5.924], [-2.521, 4.36, 6.404], [-7.551, -0.003, 6.402], [-5.036, -0.0, 6.431], [-3.768, 2.17, 6.438], [-1.261, 2.202, 6.43], [-6.303, 2.167, 6.438], [-2.505, 0.009, 7.922], [-0.016, 0.01, 7.921], [-5.035, 4.33, 7.986], [-3.784, 2.179, 8.016], [-6.287, 2.179, 8.016], [-1.259, 2.192, 8.014], [-1.26, 0.719, 8.409], [-5.036, 2.902, 8.447], [-6.318, 0.675, 8.507], [-3.755, 0.676, 8.509], [-7.535, 2.959, 8.516], [-2.536, 2.958, 8.517], [-6.544, 0.202, 10.063], [-3.528, 0.202, 10.064], [-7.292, 3.399, 10.063], [-2.78, 3.399, 10.063], [-1.26, 1.627, 10.498], [-5.037, 1.979, 10.508], [-6.932, 3.969, 12.463], [-3.14, 3.969, 12.462], [-1.256, 1.751, 13.365], [-5.039, 1.825, 13.372], [-6.93, 1.822, 14.943], [-3.143, 1.821, 14.93], [-1.261, 3.986, 15.548], [-5.034, 3.997, 15.505], [-6.954, 1.811, 17.855], [-3.116, 1.823, 17.846], [-1.254, 3.993, 18.479], [-5.035, 3.994, 18.406]]}}, {"contact_face": "(021)", "contact_strains_percent": [3.4, -2.2], "area_angstrom2": 27.4, "formula": "C100Er10Si8", "electron_barrier_eV": 3.96, "hole_barrier_eV": 1.33, "interface_energy_J_per_m2": 3.0, "k_mesh": [6, 4, 1], "largest_force_eV_per_angstrom": 0.16, "relaxation_settled": true, "thickest_mixed_layer_angstrom": 0.0, "contact_atoms": 18, "contact_atoms_over_3.6_angstrom_from_the_semiconductors": 12, "structure_from_the_learned_potential": {"lattice_angstrom": [[0.0, 4.361, 0.0], [-6.294, -2.18, 0.0], [1.013, 0.344, 35.75]], "species": ["Er", "Er", "Si", "Si", "Er", "Er", "C", "C", "C", "C", "C", "C", "C", "C", "C", "C", "C", "C", "C", "C", "C", "C", "C", "C", "C", "C", "C", "C", "C", "C", "C", "C", "C", "C", "C", "C", "C", "C", "C", "C", "C", "C", "C", "C", "C", "C", "C", "C", "C", "C", "C", "C", "C", "C", "C", "C", "C", "C", "C", "C", "C", "C", "C", "C", "C", "C", "C", "C", "C", "C", "C", "C", "C", "C", "C", "C", "C", "C", "C", "C", "C", "C", "C", "C", "C", "C", "C", "C", "C", "C", "C", "C", "C", "C", "C", "C", "C", "C", "C", "C", "C", "C", "C", "C", "C", "C", "Er", "Er", "Si", "Si", "Er", "Er", "Si", "Si", "Er", "Er", "Si", "Si"], "cartesian_positions_angstrom": [[-4.208, -0.171, -13.813], [-1.329, 2.002, -13.625], [-5.979, 2.009, -12.484], [-3.645, 2.018, -11.946], [-2.076, -0.167, -10.434], [-5.352, -0.115, -10.363], [-3.771, 0.7, -8.517], [-0.03, 2.92, -8.462], [-2.522, 2.912, -8.462], [-5.029, -1.466, -8.458], [-1.231, 0.741, -8.463], [-2.514, 1.459, -8.053], [-5.035, 1.453, -8.042], [-3.773, -0.738, -8.002], [-6.289, -0.733, -7.992], [-1.26, 3.634, -7.992], [-5.024, 1.445, -6.417], [-2.522, 1.446, -6.42], [-6.293, -0.722, -6.406], [-3.778, -0.722, -6.403], [-1.262, 3.637, -6.406], [-3.772, 2.183, -5.914], [-6.289, -2.182, -5.918], [-2.517, -0.003, -5.908], [-5.037, -0.003, -5.906], [-1.265, 2.178, -5.915], [-3.776, 2.176, -4.361], [-6.29, 2.178, -4.365], [-2.518, 0.002, -4.359], [-5.035, -0.001, -4.358], [-1.263, 2.178, -4.364], [-5.033, -1.456, -3.85], [-2.519, 2.907, -3.851], [-3.775, 0.725, -3.847], [-0.002, 2.906, -3.85], [-1.256, 0.725, -3.852], [-5.036, -1.454, -2.313], [-2.518, 2.907, -2.313], [-3.777, 0.727, -2.313], [0.0, 2.907, -2.313], [-1.259, 0.727, -2.313], [-3.777, -0.727, -1.799], [-1.259, 3.634, -1.799], [-2.518, 1.454, -1.799], [-5.036, 1.454, -1.799], [0.0, 1.454, -1.799], [-3.777, -0.727, -0.257], [-1.259, 3.634, -0.257], [-2.518, 1.454, -0.257], [-5.036, 1.454, -0.257], [0.0, 1.454, -0.257], [-2.518, 0.0, 0.257], [0.0, 4.361, 0.257], [-1.259, 2.18, 0.257], [-3.777, 2.18, 0.257], [-5.036, 0.0, 0.257], [-2.518, 0.0, 1.799], [0.0, 4.361, 1.799], [-1.259, 2.18, 1.799], [-3.777, 2.18, 1.799], [-5.036, 0.0, 1.799], [-1.259, 0.727, 2.313], [-5.036, -1.454, 2.313], [0.0, 2.907, 2.313], [-2.518, 2.907, 2.313], [-3.777, 0.727, 2.313], [-1.259, 0.73, 3.851], [-5.036, -1.453, 3.852], [0.003, 2.913, 3.85], [-2.513, 2.905, 3.85], [-3.776, 0.724, 3.85], [-2.519, 1.452, 4.362], [-6.296, -0.723, 4.364], [-3.773, -0.729, 4.365], [-5.03, 1.454, 4.366], [-1.258, 3.638, 4.364], [-5.039, 1.447, 5.906], [0.001, 1.453, 5.905], [-2.519, 1.448, 5.9], [-3.78, -0.73, 5.906], [-1.259, 3.636, 5.906], [-3.777, 2.175, 6.413], [0.001, 4.36, 6.417], [-1.258, 2.179, 6.418], [-5.035, -0.003, 6.421], [-2.523, -0.004, 6.416], [-3.78, 2.176, 7.956], [0.001, 4.361, 7.961], [-1.257, 2.18, 7.968], [-2.516, -0.0, 7.963], [-5.034, -0.0, 7.969], [-1.252, 0.721, 8.462], [-5.034, -1.458, 8.455], [-2.525, 2.9, 8.454], [-3.776, 0.733, 8.47], [-6.29, 0.733, 8.472], [-1.26, 0.719, 10.044], [-2.522, 2.907, 10.039], [-5.04, -1.45, 10.049], [-3.777, 0.723, 10.091], [-0.005, 2.899, 10.101], [-3.785, -0.721, 10.506], [-6.294, -0.736, 10.508], [-2.489, 1.437, 10.514], [-1.286, 3.614, 10.513], [-5.044, 1.474, 10.567], [-3.475, 2.288, 12.422], [-0.463, 0.172, 12.498], [-5.18, 0.156, 13.999], [-2.844, 0.166, 14.533], [-1.203, 2.352, 15.681], [-4.62, 2.346, 15.864], [-2.983, 0.167, 17.008], [-0.652, 0.171, 17.666], [-5.335, 0.17, 18.837], [-2.481, 2.347, 18.967], [-0.867, 0.168, 20.14], [-4.83, 2.352, 20.79]]}, "structure_relaxed_in_r2scan": {"lattice_angstrom": [[0.0, 4.361, 0.0], [-6.294, -2.18, 0.0], [0.914, 0.39, 35.407]], "species": ["Er", "Er", "Si", "Si", "Er", "Er", "C", "C", "C", "C", "C", "C", "C", "C", "C", "C", "C", "C", "C", "C", "C", "C", "C", "C", "C", "C", "C", "C", "C", "C", "C", "C", "C", "C", "C", "C", "C", "C", "C", "C", "C", "C", "C", "C", "C", "C", "C", "C", "C", "C", "C", "C", "C", "C", "C", "C", "C", "C", "C", "C", "C", "C", "C", "C", "C", "C", "C", "C", "C", "C", "C", "C", "C", "C", "C", "C", "C", "C", "C", "C", "C", "C", "C", "C", "C", "C", "C", "C", "C", "C", "C", "C", "C", "C", "C", "C", "C", "C", "C", "C", "C", "C", "C", "C", "C", "C", "Er", "Er", "Si", "Si", "Er", "Er", "Si", "Si", "Er", "Er", "Si", "Si"], "cartesian_positions_angstrom": [[-4.132, -0.203, -13.697], [-1.238, 1.975, -13.498], [-5.9, 1.994, -12.388], [-3.536, 1.978, -11.786], [-1.975, -0.243, -10.382], [-5.274, -0.083, -10.326], [-3.763, 0.704, -8.498], [-0.034, 2.923, -8.468], [-2.518, 2.903, -8.427], [-5.035, -1.468, -8.431], [-1.231, 0.748, -8.45], [-2.511, 1.454, -8.042], [-5.036, 1.45, -8.041], [-3.775, -0.742, -8.013], [-6.294, -0.726, -7.985], [-1.262, 3.639, -7.981], [-5.031, 1.449, -6.426], [-2.519, 1.455, -6.423], [-6.29, -0.72, -6.411], [-3.777, -0.728, -6.404], [-1.266, 3.642, -6.409], [-3.775, 2.178, -5.925], [-6.292, -2.179, -5.922], [-2.521, 0.006, -5.916], [-5.034, 0.002, -5.917], [-1.26, 2.184, -5.917], [-3.776, 2.183, -4.367], [-6.295, 2.181, -4.37], [-2.521, 0.004, -4.363], [-5.034, -0.0, -4.366], [-1.258, 2.183, -4.366], [-5.037, -1.455, -3.856], [-2.516, 2.909, -3.857], [-3.779, 0.73, -3.855], [0.003, 2.909, -3.856], [-1.259, 0.729, -3.857], [-5.036, -1.454, -2.313], [-2.518, 2.907, -2.313], [-3.777, 0.727, -2.313], [0.0, 2.907, -2.313], [-1.259, 0.727, -2.313], [-3.777, -0.727, -1.799], [-1.259, 3.634, -1.799], [-2.518, 1.454, -1.799], [-5.036, 1.454, -1.799], [0.0, 1.454, -1.799], [-3.777, -0.727, -0.257], [-1.259, 3.634, -0.257], [-2.518, 1.454, -0.257], [-5.036, 1.454, -0.257], [0.0, 1.454, -0.257], [-2.518, 0.0, 0.257], [0.0, 4.361, 0.257], [-1.259, 2.18, 0.257], [-3.777, 2.18, 0.257], [-5.036, 0.0, 0.257], [-2.518, 0.0, 1.799], [0.0, 4.361, 1.799], [-1.259, 2.18, 1.799], [-3.777, 2.18, 1.799], [-5.036, 0.0, 1.799], [-1.259, 0.727, 2.313], [-5.036, -1.454, 2.313], [0.0, 2.907, 2.313], [-2.518, 2.907, 2.313], [-3.777, 0.727, 2.313], [-1.257, 0.727, 3.855], [-5.038, -1.454, 3.855], [-0.002, 2.908, 3.854], [-2.516, 2.905, 3.855], [-3.779, 0.725, 3.855], [-2.518, 1.451, 4.367], [-6.294, -0.725, 4.37], [-3.777, -0.729, 4.365], [-5.037, 1.453, 4.367], [-1.26, 3.635, 4.37], [-5.033, 1.455, 5.91], [0.003, 1.452, 5.914], [-2.52, 1.452, 5.911], [-3.776, -0.726, 5.909], [-1.263, 3.631, 5.915], [-3.777, 2.182, 6.422], [0.0, 4.357, 6.418], [-1.258, 2.175, 6.422], [-5.032, 0.002, 6.421], [-2.521, 0.001, 6.427], [-3.777, 2.184, 7.972], [0.003, 4.357, 7.971], [-1.253, 2.177, 7.973], [-2.523, -0.002, 7.978], [-5.035, 0.004, 7.979], [-1.254, 0.718, 8.463], [-5.035, -1.45, 8.46], [-2.518, 2.9, 8.468], [-3.782, 0.737, 8.48], [-6.289, 0.728, 8.48], [-1.255, 0.722, 10.036], [-2.52, 2.903, 10.042], [-5.038, -1.439, 10.069], [-3.779, 0.728, 10.096], [-0.009, 2.907, 10.098], [-3.778, -0.714, 10.487], [-6.294, -0.722, 10.484], [-2.485, 1.434, 10.523], [-1.289, 3.613, 10.505], [-5.051, 1.476, 10.553], [-3.542, 2.261, 12.381], [-0.547, 0.244, 12.438], [-5.28, 0.202, 13.842], [-2.917, 0.186, 14.445], [-1.284, 2.385, 15.554], [-4.685, 2.382, 15.753], [-3.054, 0.211, 16.9], [-0.7, 0.193, 17.486], [-5.393, 0.187, 18.671], [-2.508, 2.382, 18.794], [-0.907, 0.195, 19.977], [-4.848, 2.358, 20.564]]}}], "notes_on_the_results": {"notes": ["the search could add or remove atoms at the chemical potentials given, as if from a reservoir, and the interface energy includes what that gained; had the two crystals been their only source, with pure elements left over, the same cells would give 3.65 J/m², or less if those elements reacted in turn"]}, "run_times": ["structure search with the learned potential PET-MAD, 3 runs (118 to 190 atoms): 749 to 1,277 s each on 16 vCPUs (AMD EPYC).", "r²SCAN relaxation in our DFT code, 2 runs (118 to 134 atoms): 186 to 198 s each on 16 vCPUs (AMD EPYC).", "r²SCAN single point in our DFT code (134 atoms): 112 s on 16 vCPUs (AMD EPYC).", "r²SCAN single point in our DFT code (118 atoms): 37 s on 16 vCPUs (AMD EPYC)."]}